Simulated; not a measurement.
{"formula": "CrC6O6", "space_group": "Pnma", "property": "relaxed structure and ground state", "method": {"name": "r²SCAN", "program": "dft", "in_general": "The crystal is relaxed with density functional theory in a plane-wave PAW code, using r²SCAN, a meta-GGA functional, with spin. DFT starts from a learned potential's guess (PET-MAD or PET-OMat) where that lies near the starting structure, and from the starting structure too where the guess goes far. A few collinear magnetic orders are tried wherever a moment survives, and the relaxation keeps the starting symmetry unless such an order lowers it. All this is at 0 K, for perfectly ordered crystals, without zero-point energy, spin–orbit coupling, a Hubbard U or long-range dispersion forces."}, "structure": {"cell": {"a": 11.619, "b": 11.035, "c": 6.284}, "sites": [["Cr", "4c", 0.129, 0.25, 0.0555], ["C", "4c", 0.0419, 0.25, 0.8007], ["C", "4c", 0.2176, 0.25, 0.3083], ["C", "8d", 0.031, 0.1294, 0.1703], ["C", "8d", 0.2248, 0.1272, 0.9398], ["O", "4c", 0.2711, 0.25, 0.4612], ["O", "4c", 0.4902, 0.25, 0.8542], ["O", "8d", 0.0292, 0.5573, 0.7616], ["O", "8d", 0.219, 0.5523, 0.3696]], "relaxed_in": "r²SCAN", "starting_structure": "a calculated one from the Materials Project", "before_relaxation": {"space_group": "Pnma", "cell": {"a": 11.506, "b": 10.864, "c": 6.204}, "sites": [["Cr", "4c", 0.1278, 0.25, 0.0609], ["C", "4c", 0.0393, 0.25, 0.804], ["C", "4c", 0.2177, 0.25, 0.3158], ["C", "8d", 0.0295, 0.1273, 0.1773], ["C", "8d", 0.224, 0.1256, 0.9426], ["O", "4c", 0.2726, 0.25, 0.4712], ["O", "4c", 0.4864, 0.25, 0.8535], ["O", "8d", 0.0311, 0.5528, 0.7538], ["O", "8d", 0.2192, 0.5491, 0.3697]]}}, "values": {"volume_Å3_per_atom": 15.49, "density_g_per_cm3": 1.81, "formation_energy_eV_per_atom": -0.768, "cohesive_energy_eV_per_atom": 5.86, "band_gap_eV": 3.87, "least_direct_gap_eV": 3.87, "magnetic_order": "none"}, "notes_on_the_results": {"notes": ["Relaxed CrC₆O₆: space group Pnma, 52 atoms in the primitive cell, 15.49 Å³ per atom, 1.81 g/cm³", "Neighbours: Cr has 6 C (4 at 1.89 and 2 at 1.90 Å) [CrC₆ octahedron]. C1, C2, C3 and C4 have 1 O at 1.14 Å and 1 Cr at 1.89 to 1.90 Å (O–C–Cr 179 to 180°). O1, O2, O3 and O4 have 1 C at 1.14 Å.", "The strongest bonds, judged by their lengths, form separate CrC₆O₆ groups, and the shortest contact between those is C–O at 3.22 Å.", "DFT ends in this structure both from the starting structure and from a learned potential's guess.", "Formation energy: −0.768 eV per atom, from antiferromagnetic bcc Cr (space group Im-3m), graphite (space group P6_3/mmc) and O₂ molecules.", "Cohesive energy: 5.86 eV per atom, from free atoms. The elements' own are Cr 3.49, C 7.61, O 2.84.", "Magnetism: no moments survive from a start with parallel spins.", "Band gap (r²SCAN): 3.87 eV, direct, at Γ."]}, "run_times": {"this_calculation": ["The learned potential PET-OMat, first guess at the structure, which DFT may not use (52 atoms): 15 s on 4 vCPUs (AMD EPYC).", "r²SCAN single point, 2 runs (52 atoms, spin-polarised): 17 s (12 k-points) and 17 s (16 k-points) on 16 vCPUs (AMD EPYC).", "r²SCAN relaxation, 4 runs (52 atoms): from 11 s (12 k-points, 2 steps) to 23 s (12 k-points, 8 steps) on 16 vCPUs (AMD EPYC), summing to 64 s.", "r²SCAN single point with band energies, 2 runs (52 atoms, 12 k-points): 13 s (bands at 11 k-points) and 34 s (bands at 48 k-points) on 16 vCPUs (AMD EPYC).", "Together these used 40 vCPU-minutes."]}}